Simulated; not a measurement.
{"formula": "Li2PbGeS4", "space_group": "I-42m", "property": "an insulator's quasiparticle gap, as photoemission measures it", "method": {"name": "G₀W₀, starting from the crystal as relaxed in r²SCAN", "program": "dft", "settings": {"start": "r²SCAN"}, "as_run": ["G₀W₀ from r²SCAN, by the DFT code, on the structure that r²SCAN relaxed in the DFT code, with the screening's full dependence on frequency and without spin–orbit coupling or phonons."], "by_quantity": ["band gap, least direct gap: G₀W₀ from r²SCAN"], "in_general": "One step of many-body perturbation theory corrects a starting functional's band edges for screened exchange and correlation. Excitons, phonons and spin–orbit coupling, which usually lower absorption edges, are left out. Started from r²SCAN it averaged 0.1 eV above 24 simple solids' measured gaps, and started from HSE06 0.3, scattering by 0.2. From r²SCAN, shallow filled d levels left gaps too narrow, by 1.4 eV in CuCl and 0.5 in ZnO, probably partly because our basis is incomplete. The DFT code calculates the quasiparticle levels. Our own scripts extrapolate them in plane waves and k-points, interpolate the corrections onto the crystal's denser bands, and for heavy atoms may estimate spin–orbit coupling from its effect in r²SCAN."}, "notes": ["G₀W₀ from r²SCAN, by the DFT code, on the structure that r²SCAN relaxed in the DFT code, with the screening's full dependence on frequency and without spin–orbit coupling or phonons."], "caution": "Some of these results are doubtful; see the notes after them.", "values": {"band_gap_by_G₀W₀_from_r²SCAN_in_eV": 3.53, "least_direct_gap_by_G₀W₀_from_r²SCAN_in_eV": 3.58, "excess_of_the_least_direct_gap_over_the_band_gap_by_G₀W₀_from_r²SCAN_in_eV": 0.05}, "structure": {"cell": {"a": 6.523, "c": 7.871}, "sites": [["Li", "4d", 0, 0.5, 0.25], ["Pb", "2a", 0, 0, 0], ["Ge", "2b", 0, 0, 0.5], ["S", "8i", 0.197, 0.197, 0.3388]], "relaxed_in": "r²SCAN", "starting_structure": "a measured one from the Crystallography Open Database"}, "notes_on_the_results": {"notes": ["Band gap by G₀W₀: 3.53 eV, indirect, from the zone-boundary point k = (0.5, 0, 0.5) to a point near k = (0.29, 0.29, 0.57). The least direct gap is 3.58 eV, at a point near k = (0.65, 0, 0.21). Other k-points, in another valley or along a flat band, lie so near an edge in energy that whether the gap is direct is too close to tell. Taken at face value, the valence band is 0.04 eV lower at a point near k = (0.67, 0, 0.22) than at the zone-boundary point k = (0.5, 0, 0.5), and the conduction band is about as high at a point near k = (0.67, 0, 0.16) as at a point near k = (0.29, 0.29, 0.57). Here k is in the reciprocal axes of the conventional cell.", "In r²SCAN, G₀W₀'s two edge states lie 2.64 eV apart. With bare exact exchange in place of r²SCAN's exchange and correlation they would lie 8.8 eV apart, so screening takes back 5.3 eV. The quasiparticles' weights Z are 0.76 at the top and 0.79 at the bottom.", "Convergence: 32 k-points, with the screening and the empty bands cut off at 100 eV, give an unconverged 3.39 eV. Extrapolating the mesh, from 16 and 32 points, changes that by +0.05 eV. Extrapolating the basis, by runs with harder PAW files and cutoffs of up to 260 eV on a coarser mesh, and by a remainder that is fitted to higher cutoffs in small cells, changes it by +0.09 eV. An edge lies between the mesh's points, where the correction is interpolated. The numerical error is about ±0.08 eV, mostly from the basis.", "Spin–orbit coupling narrows r²SCAN's gap by 0.89 eV. Its effect varies with k, and applied point by point it would leave G₀W₀ with about 2.68 eV."], "on_the_method": {"caveats": ["An edge lies between the mesh's points, where the correction is interpolated. The numerical error is about ±0.08 eV, mostly from the basis."], "uncertainty_of_the_calculation": {"band gap": "0.08 eV"}}}, "run_times": {"this_calculation": ["G₀W₀@r²SCAN quasiparticle energies with their ground state, 6 runs (8 atoms): from 22 s (4 k-points, 409 bands, 100 eV screening cutoff) to 12 min (4 k-points, 1,627 bands, 260 eV screening cutoff) on 4 vCPUs (Intel Xeon), summing to 23 min.", "r²SCAN single point with band energies, 2 runs (8 atoms, 75 k-points): 7 s (bands at 5 k-points) and 7 s (bands at 4 k-points) on 4 vCPUs (Intel Xeon).", "r²SCAN+SOC single point with band energies (8 atoms, 75 k-points, with a search for the band edges over many further k-points): 22 s on 16 vCPUs (AMD EPYC).", "Together these used 1.7 vCPU-hours."]}}